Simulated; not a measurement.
{"series": "Capture at the levels of S_C–H_i in diamond", "what_changes": "the charge", "about": "These values are gathered from the members' own records, and the series may have further members that aren't given here. A pair of members is compared in the methods that have both. The methods disagree on it if two put it in opposite orders, each by more than any stated margin, and it's otherwise too close to tell if one is within that margin. Signs are counted likewise. A percentage is null where the mean size is within the margin. Agreement between methods doesn't show that they're right.", "quantities": [{"quantity": "the level above the valence band, in eV", "methods_and_checks": ["DFT, in supercells of 120 to 224 sites, with the screened hybrid HSE06, r²SCAN with 1/ε∞ of exact exchange (DD-r²SCAN), the middle-range hybrid HISS and plain r²SCAN. Each has its own band edges and its own curves, along the line between the two charges' minima. A small v is a vacancy. HSE06's levels passed their lab check, missing 55 measured ones, mostly in Si, Ge and GaN, by 0.13 eV on average (10% of the gap), while HISS's and r²SCAN's failed it. HSE06's differences within a host missed by 0.14 eV, nearly their own mean size, its only three in oxides were about 0.4 eV too shallow, and no gate oxide or silicon nitride was checked."], "members": [{"member": "(+1/0)", "note": "Its own record has further notes.", "HSE06": 4.04, "DD-r²SCAN": 4.12, "HISS": 4.53, "r²SCAN": 3.39}, {"member": "(0/-1)", "note": "It's outside the gap in r²SCAN.", "HSE06": 5.24, "DD-r²SCAN": 5.44, "HISS": 5.9, "r²SCAN": 4.55}], "agreement": {"margin": 0.03, "all methods": {"on_each_member's_sign": {"agree": 2, "disagree": 0}, "on_each_pair's_order": {"disagree": 0}}, "DD-r²SCAN against HSE06": {"on_each_member's_sign": {"agree": 2, "disagree": 0}, "on_each_pair's_order": {"disagree": 0}, "mean_difference": 0.14, "mean_absolute_difference_as_percent_of_the_mean_size": 3.0, "mean_absolute_difference_in_changes_between_members_as_percent_of_their_mean_size": 10.0}, "HISS against HSE06": {"on_each_member's_sign": {"agree": 2, "disagree": 0}, "on_each_pair's_order": {"disagree": 0}, "mean_difference": 0.575, "mean_absolute_difference_as_percent_of_the_mean_size": 12.4, "mean_absolute_difference_in_changes_between_members_as_percent_of_their_mean_size": 14.2}, "r²SCAN against HSE06": {"on_each_member's_sign": {"agree": 2, "disagree": 0}, "on_each_pair's_order": {"disagree": 0}, "mean_difference": -0.67, "mean_absolute_difference_as_percent_of_the_mean_size": 14.4, "mean_absolute_difference_in_changes_between_members_as_percent_of_their_mean_size": 3.3}}}, {"quantity": "the mean of the two charges' relaxation energies, in eV", "methods_and_checks": ["DFT, in supercells of 120 to 224 sites, with the screened hybrid HSE06, r²SCAN with 1/ε∞ of exact exchange (DD-r²SCAN), the middle-range hybrid HISS and plain r²SCAN. Each has its own band edges and its own curves, along the line between the two charges' minima. A small v is a vacancy. These missed their lab check: 20 in HSE06, mostly in GaN, were too large by 0.17 eV on average (53% of their mean), as an offset and not a factor, though changes within a host were good to 28%."], "members": [{"member": "(+1/0)", "note": "Its own record has further notes.", "HSE06": 0.46, "DD-r²SCAN": 0.48, "HISS": 0.54, "r²SCAN": 0.4}, {"member": "(0/-1)", "HSE06": 0.26, "DD-r²SCAN": 0.26, "HISS": 0.33, "r²SCAN": 0.17}], "agreement": {"margin": 0.03, "all methods": {"on_each_member's_sign": {"agree": 2, "disagree": 0}, "on_each_pair's_order": {"disagree": 0}}, "DD-r²SCAN against HSE06": {"on_each_member's_sign": {"agree": 2, "disagree": 0}, "on_each_pair's_order": {"disagree": 0}, "mean_difference": 0.01, "mean_absolute_difference_as_percent_of_the_mean_size": 2.8, "mean_absolute_difference_in_changes_between_members_as_percent_of_their_mean_size": 10.0}, "HISS against HSE06": {"on_each_member's_sign": {"agree": 2, "disagree": 0}, "on_each_pair's_order": {"disagree": 0}, "mean_difference": 0.075, "mean_absolute_difference_as_percent_of_the_mean_size": 20.8, "mean_absolute_difference_in_changes_between_members_as_percent_of_their_mean_size": 5.0}, "r²SCAN against HSE06": {"on_each_member's_sign": {"agree": 2, "disagree": 0}, "on_each_pair's_order": {"disagree": 0}, "mean_difference": -0.075, "mean_absolute_difference_as_percent_of_the_mean_size": 20.8, "mean_absolute_difference_in_changes_between_members_as_percent_of_their_mean_size": 15.0}}}, {"quantity": "the classical barrier to capturing an electron, in eV, where the level is in the gap and the curves give one under 2.5", "methods_and_checks": ["DFT, in supercells of 120 to 224 sites, with the screened hybrid HSE06, r²SCAN with 1/ε∞ of exact exchange (DD-r²SCAN), the middle-range hybrid HISS and plain r²SCAN. Each has its own band edges and its own curves, along the line between the two charges' minima. A small v is a vacancy. These missed their lab check: half of 16 in HSE06 were 0.12 to 2.3 eV where the measured activation energy is under 0.09, so a high one doesn't show that the real capture is slow."], "members": [{"member": "(+1/0)", "note": "Its own record has further notes. HSE06's, DD-r²SCAN's, HISS's and r²SCAN's rest on an extended curve."}, {"member": "(0/-1)", "HSE06": 0.04, "DD-r²SCAN": 0.01, "HISS": 0.03}]}]}